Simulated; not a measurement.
{"formula": "C10H19N2O5P", "space_group": "P-1", "property": "orbital make-up of the electronic states", "method": {"name": "r²SCAN+rVV10, with Löwdin's projections of the states", "program": "our DFT code", "known_error": "In our tests on 61 crystals, our DFT code and VASP agreed within 0.05 eV on a centre and 1 point on a share nine times in ten, but another choice of orbitals often changes a share by 10 to 60% of itself, and typically moves a centre by 0.1 eV, or by 0.3 for an early metal's d and 0.7 for a metal's p."}, "notes": ["Our DFT code projects the states on free atoms' orbitals, made orthogonal by Löwdin's method, and our own script averages over energy, so counts and shares are approximate.", "A shell's centre is the mean energy of the middle 80% of its filled states, over all its element's atoms, and its marks are the means around their 10% and 90% points. Its count includes its share of the bonds, so a formally empty shell has one too.", "What a shell has below the lowest energy that is counted, as in the 2s bands of N, O and F, is left out, so its count can be short.", "Energies are from the valence-band top, and states are counted down to −12 eV. A shell may have gaps between its marks, so its centre is a mean and needn't be a level. Weight in a distant band can pull a mark far out, and the centre too.", "The shares of the highest filled and the lowest empty state are means over any states that are degenerate with them. Those within 0.3 eV can differ, since a flatter band nearby can outweigh that state.", "The rest of the states lies in shells that aren't named, such as most elements' outer s, or in no orbital, as between the atoms.", "The remaining notes are on the crystal's structure and ground state.", "In a crystal of molecules, the gap in r²SCAN+rVV10 was typically 35 to 45% narrower than by G₀W₀ in our tests."], "caution": "The crystal's structure or ground state is in some doubt; see the notes after the results.", "structure": {"cell": {"a": 8.541, "b": 8.64, "c": 9.602, "alpha": 98.88, "beta": 103.17, "gamma": 113.9}, "sites": [["C", "2i", 0.048, 0.1902, 0.4011], ["C", "2i", 0.0802, 0.7304, 0.6228], ["C", "2i", 0.1819, 0.2699, 0.5575], ["C", "2i", 0.1864, 0.0966, 0.2304], ["C", "2i", 0.2766, 0.8865, 0.228], ["C", "2i", 0.275, 0.938, 0.0837], ["C", "2i", 0.2394, 0.7997, 0.5682], ["C", "2i", 0.2667, 0.8392, 0.7326], ["C", "2i", 0.347, 0.4438, 0.5997], ["C", "2i", 0.3655, 0.2772, 0.5952], ["H", "2i", 0.0319, 0.9514, 0.6157], ["H", "2i", 0.0089, 0.5077, 0.8696], ["H", "2i", 0.0179, 0.5904, 0.614], ["H", "2i", 0.1154, 0.2479, 0.6414], ["H", "2i", 0.1397, 0.3052, 0.2295], ["H", "2i", 0.21, 0.7464, 0.216], ["H", "2i", 0.161, 0.8381, -0.0113], ["H", "2i", 0.2617, 0.1833, 0.0532], ["H", "2i", 0.2544, 0.9067, 0.5181], ["H", "2i", 0.3011, 0.9731, 0.7896], ["H", "2i", 0.375, 0.5041, 0.5116], ["H", "2i", 0.2801, 0.7066, 0.5194], ["H", "2i", 0.385, 0.5343, 0.7072], ["H", "2i", 0.3243, 0.7722, 0.7978], ["H", "2i", 0.4128, 0.9491, 0.3083], ["H", "2i", 0.4069, 0.2317, 0.5051], ["H", "2i", 0.4003, 0.9648, 0.06], ["H", "2i", 0.4178, 0.2549, 0.6997], ["H", "2i", 0.5212, 0.6526, 0.0474], ["P", "2i", 0.2326, 0.4658, -0.0086], ["O", "2i", 0.1443, 0.443, 0.1123], ["O", "2i", 0.0993, 0.4679, 0.8492], ["O", "2i", 0.1734, 0.9644, 0.2885], ["O", "2i", 0.2884, 0.3252, 0.9465], ["O", "2i", 0.4021, 0.6539, 0.0426], ["N", "2i", 0.1343, 0.2097, 0.2841], ["N", "2i", 0.2551, 0.0984, 0.1199]], "relaxed_in": "r²SCAN+rVV10", "starting_structure": "a measured one from the Crystallography Open Database"}, "values": {"filled_shells": {"C 2p": {"electrons_per_atom": 2.8, "centre_eV": -4.05, "lower_mark_eV": -8.4, "upper_mark_eV": -0.7}, "H 1s": {"electrons_per_atom": 0.7, "centre_eV": -5.4, "lower_mark_eV": -9.3, "upper_mark_eV": -1.8}, "P 3p": {"electrons_per_atom": 1.1, "centre_eV": -5.09, "lower_mark_eV": -7.9, "upper_mark_eV": -2.3}, "O 2p": {"electrons_per_atom": 4.9, "centre_eV": -3.09, "lower_mark_eV": -7.7, "upper_mark_eV": -0.5}, "N 2p": {"electrons_per_atom": 3.8, "centre_eV": -4.96, "lower_mark_eV": -9.9, "upper_mark_eV": -0.1}}, "shares_within_0.3_eV_of_the_valence_band_top_percent": {"N 2p": 47, "O 2p": 22, "C 2p": 22, "H 1s": 8, "the rest": 2}, "shares_within_0.3_eV_of_the_conduction_band_bottom_percent": {"C 2p": 51, "N 2p": 28, "O 2p": 8, "H 1s": 4, "the rest": 9}, "shares_of_the_highest_filled_state_percent": {"N 2p": 61, "C 2p": 21, "H 1s": 9, "O 2p": 6, "the rest": 2}, "shares_of_the_lowest_empty_state_percent": {"C 2p": 51, "N 2p": 27, "O 2p": 8, "H 1s": 5, "the rest": 9}}, "ground_state": {"method": "r²SCAN+rVV10", "program": "our DFT code", "energy_above_hull_meV_per_atom": 175, "magnetic_order": "none"}, "notes_on_the_results": {"notes": ["The remaining notes are on the crystal's structure and ground state.", "The crystal's relaxation moved far from the starting structure.", "Its volume ends 10% smaller than in the measured structure from which it began. The calculation leaves out thermal and zero-point expansion."]}, "run_times": {"this_property": ["Our DFT code, r²SCAN+rVV10 single point with density of states (74 atoms, 48 k-points, 448-point k-mesh for the density of states): 5.7 min on 16 vCPUs (Intel Xeon)."]}}